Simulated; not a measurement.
{"formula": "Zr5Rh3", "space_group": "P6_3/mcm", "property": "plasma frequency and Fermi velocity", "method": {"name": "r²SCAN", "program": "The DFT code and BoltzTraP2 26.3.1", "known_error": "In our tests on 28 metals, its plasma frequencies missed the measured ones by 13% in the median and were mostly too high, most of all in the magnets Fe and FeSn, at 1.7 and 2.6 times the measured."}, "notes": ["BoltzTraP2 interpolated the bands from 952 irreducible k-points. The sums over the Fermi surface are at 300 K, without spin–orbit coupling. The plasma frequency is Drude's, unscreened. All electrons are taken to have one mean free path λ, which isn't calculated. Correlations that make electrons heavier are left out."], "structure": {"cell": {"a": 8.017, "c": 5.527}, "sites": [["Zr", "4d", "1/3", "2/3", 0], ["Zr", "6g", 0.2407, 0, 0.25], ["Rh", "6g", 0.604, 0, 0.25]], "relaxed_in": "r²SCAN", "starting_structure": "a calculated one, made by putting other elements into a structure from the Materials Project or the Crystallography Open Database and relaxing it with the learned potential PET-OMat"}, "values": {"plasma_frequency_eV": 2.76, "rms_fermi_velocity_1e5_m_per_s": 2.6, "resistivity_times_mean_free_path_1e-16_ohm_m2": 18.3, "lowest_plasma_frequency_eV": 2.13, "highest_plasma_frequency_eV": 3.71, "resistivity_times_mean_free_path_along_best_axis_1e-16_ohm_m2": 11.4, "resistivity_times_mean_free_path_along_worst_axis_1e-16_ohm_m2": 26.3}, "ground_state": {"method": "r²SCAN", "program": "dft", "energy_above_hull_meV_per_atom": 19, "magnetic_order": "none"}, "notes_on_the_results": {"notes": ["The plasma frequency is 2.13 eV in the ab plane and 3.71 along c, with a root mean square of 2.76. On their own k-mesh, these sums have 0.83 states per eV and atom at the Fermi level.", "The resistivity times λ is 26.3 × 10⁻¹⁶ Ω m² in the ab plane and 11.4 along c, with a harmonic mean of 18.3."]}, "run_times": {"this_property": ["r²SCAN single point with band energies, 10 runs (16 atoms, 175 k-points): from 10 s (bands at 70 k-points) to 36 s (bands at 320 k-points) on 16 vCPUs (AMD EPYC), summing to 4.4 min.", "BoltzTraP2, band interpolation and Boltzmann transport, 5 runs (16 atoms): from 3 s (13 bands, 35 irreducible k-points) to 12 s (14 bands, 952 irreducible k-points) on 4 vCPUs (Intel Xeon), summing to 26 s.", "Together these used 72 vCPU-minutes."]}}